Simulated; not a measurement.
{"property": "XPS core-level shifts at a defect", "host": "Hf₀.₅Zr₀.₅O₂ in hafnia's polar orthorhombic form, with Hf and Zr in alternate (001) planes", "formula": "HfZrO4", "space_group": "Pc", "defect": "Al on a site of Hf next to an interstitial H", "symbol": "Al_Hf–H_i(0)", "charge": 0, "series": ["Core-level shifts of Al in Hf₀.₅Zr₀.₅O₂ in hafnia's polar orthorhombic form, with Hf and Zr in alternate (001) planes", "Core-level shifts of the host's atoms around a guest on a site of Hf next to an interstitial H in Hf₀.₅Zr₀.₅O₂ in hafnia's polar orthorhombic form, with Hf and Zr in alternate (001) planes"], "method": "Every value is calculated by DFT, and not measured, in the plane-wave PAW program VASP 6.6.1. The cell has 144 sites, on a lattice from r²SCAN in our DFT code, with one mean-value k-point, a cutoff of 410 eV and the PAW files Al_GW, H, Hf_sv_GW, O and Zr_sv. The start is the lowest state of this charge in an earlier search of many sites, shapes and spins, in r²SCAN and HSE06. Its relaxation is in the meta-GGA r²SCAN, as a closed shell. That state's bonds, charges and core levels are used to choose at most three atoms, within 5.5 Å of the defect. On that structure, r²SCAN, the screened hybrid HSE06 and the GGA PBEsol give each one's binding energy as the difference of two total energies (ΔSCF), without and with a whole core hole. Its electron leaves the cell, the valence electrons relax, and the atoms and the other core electrons are held. The hole has no spin, and there is no spin–orbit coupling. Such an energy holds a constant of the PAW file, so only its shift is given, from a reference in the same supercell. Our own code aligns each cell with the perfect one by its far atoms' core levels, and takes out the potential of a charged defect's images, as Kumagai and Oba's point charges (Phys. Rev. B 89, 195205) in the crystal's calculated static permittivity. Bader charges are from critic2, with the smooth valence density summed in the whole density's basins, so they can differ from all-electron ones. The warm-ups start from neutral atoms' density, which in a charged cell draws a harmless warning from VASP's mixer (BRMIX).", "definitions": "A positive shift is to a higher binding energy. It's that between two peaks of one sample, with one Fermi level, in the limit of few defects. A defect that moves the Fermi level also moves all the peaks together, which isn't counted. A charged defect's own potential is counted, with no screening by free carriers or by a nearby defect of the other sign. The initial-state part is from the Kohn–Sham core level in the ground state, and the screening part is the rest, which is negative where the electrons screen the hole better than at the reference. The final state is the one that an SCF with a closed shell reached, and there are no satellites, widths or intensities. Few atoms lie beside a dilute defect, so a shift doesn't show that its peak could be seen. A small v is a vacancy.", "lab_check": "This method missed its lab check, whose mark was a mean miss of 25%. On 36 shifts of a host's atom with one or two known bonds changed, r²SCAN's mean miss was 0.63 eV, or 56% of the measured shifts' mean size (59% in HSE06 and 52% in PBEsol). Of the 34 that were measured at 0.3 eV or more, it gave 33 the right sign and 1 almost no shift, but it gave the smaller shift of Si–H in silicon the wrong sign. All are lines of O, C, Si, Ge or As, so no metal's line was checked, and none was measured at a lone defect in a bulk crystal. They are of the same bond at a surface, at an interface or in a film, where its strain, screening and charge differ. Our shift was too large in 13 of the 14 where our defect was charged (mostly O–H), and too small in 15 of the 22 where it was neutral. On 6 shifts between two forms of a guest, mostly in heavily doped or implanted samples, r²SCAN's mean miss was 2.55 eV (89%), with every sign right. Most of that miss is from two shifts in SiO₂ between forms of opposite charge, which it made about 2.5 times too large.", "known_error": "In our tests in r²SCAN, a cell about twice as large moved 35 shifts at 16 charged defects by a mean 0.02 eV (1.5% of their mean size) and at most 0.08, and 12 shifts at 6 neutral ones by a mean 0.04 eV (6%) and at most 0.15, at a deep defect in silicon. A cutoff of 600 eV with harder PAW files for the light elements moved 20 shifts by a mean 0.01 eV (0.7%). Like atoms' core levels in the perfect cells differ by up to 0.04 eV, and mostly by under 0.01, so a shift of under 0.1 eV means little. Searching 61 defects again, with three times the random moves, found a lower state at 7 of their 183 stable charges (4%).", "notes": ["H has no core level.", "In our tests on a few gas molecules, the frozen core of this PAW file for Al put two Al 2p shifts a mean 0.15 eV (12%) off all-electron ΔSCF's in PySCF."], "lines": [{"line": "Al 2p", "atom": "Al1", "which": "the defect's own Al", "neighbours_in_r²SCAN": "6 O at 1.87 to 2.03 Å", "Bader_charge_in_r²SCAN_e": 2.52, "against": "the line of Al_Hf(-1) in the same crystal", "shift_eV": {"r²SCAN": 0.0, "HSE06": -0.01, "PBEsol": -0.01}, "agreement_between_methods": "The three methods agree that it's within 0.1 eV of zero. They span 0.01 eV.", "parts_in_r²SCAN_eV": {"initial_state": -0.02, "screening": 0.02}, "alignment_and_images_included_in_r²SCAN_eV": 0.15, "reference_sites_in_r²SCAN": [{"neighbours": "6 O at 1.89 to 2.12 Å", "Bader_charge_e": 2.52}]}, {"line": "O 1s", "atom": "O3", "which": "an O that is bonded to H, and is on or near a site of its own, 1.0 Å from the nearest part of the defect", "neighbours_in_r²SCAN": "1 H at 0.98 Å, 1 Al at 1.97 Å, 1 Hf at 2.42 Å and 1 Zr at 2.43 Å", "Bader_charge_in_r²SCAN_e": -1.45, "against": "the line of O on the same kind of site in the perfect crystal", "shift_eV": {"r²SCAN": 1.8, "HSE06": 1.78, "PBEsol": 1.63}, "shift_from_the_mean_line_of_all_its_sites_eV": {"r²SCAN": 1.58, "HSE06": 1.54, "PBEsol": 1.4}, "agreement_between_methods": "The three methods agree on the sign. They span 0.17 eV, or 10% of their mean size.", "parts_in_r²SCAN_eV": {"initial_state": 1.09, "screening": 0.71}, "alignment_and_images_included_in_r²SCAN_eV": -0.07, "reference_sites_in_r²SCAN": [{"share": 0.25, "neighbours": "2 Hf at 2.12 to 2.24 Å and 2 Zr at 2.15 to 2.26 Å", "Bader_charge_e": -1.34, "shift_from_the_mean_eV": 0.21}, {"share": 0.25, "neighbours": "2 Hf at 2.13 to 2.25 Å and 2 Zr at 2.13 to 2.26 Å", "Bader_charge_e": -1.34, "shift_from_the_mean_eV": 0.23}, {"is_this_atom's": true, "share": 0.25, "neighbours": "2 Hf at 2.04 to 2.13 Å and 1 Zr at 2.17 Å", "Bader_charge_e": -1.32, "shift_from_the_mean_eV": -0.22}, {"share": 0.25, "neighbours": "2 Zr at 2.04 to 2.16 Å and 1 Hf at 2.13 Å", "Bader_charge_e": -1.32, "shift_from_the_mean_eV": -0.22}]}, {"line": "O 1s", "atom": "O4", "which": "of the O at and around the defect, the one with the largest negative initial-state shift, which is on or near a site of its own, 1.8 Å from the nearest part of the defect", "neighbours_in_r²SCAN": "1 Hf at 2.04 Å and 2 Zr at 2.05 to 2.16 Å", "Bader_charge_in_r²SCAN_e": -1.3, "against": "the line of O on the same kind of site in the perfect crystal", "shift_eV": {"r²SCAN": -0.42, "HSE06": -0.45, "PBEsol": -0.38}, "shift_from_the_mean_line_of_all_its_sites_eV": {"r²SCAN": -0.2, "HSE06": -0.21, "PBEsol": -0.15}, "agreement_between_methods": "The three methods agree on the sign. They span 0.07 eV, or 17% of their mean size.", "parts_in_r²SCAN_eV": {"initial_state": -0.42, "screening": 0.0}, "alignment_and_images_included_in_r²SCAN_eV": -0.07, "reference_sites_in_r²SCAN": [{"share": 0.25, "neighbours": "2 Hf at 2.12 to 2.24 Å and 2 Zr at 2.15 to 2.26 Å", "Bader_charge_e": -1.34, "shift_from_the_mean_eV": 0.21}, {"is_this_atom's": true, "share": 0.25, "neighbours": "2 Hf at 2.13 to 2.25 Å and 2 Zr at 2.13 to 2.26 Å", "Bader_charge_e": -1.34, "shift_from_the_mean_eV": 0.23}, {"share": 0.25, "neighbours": "2 Hf at 2.04 to 2.13 Å and 1 Zr at 2.17 Å", "Bader_charge_e": -1.32, "shift_from_the_mean_eV": -0.22}, {"share": 0.25, "neighbours": "2 Zr at 2.04 to 2.16 Å and 1 Hf at 2.13 Å", "Bader_charge_e": -1.32, "shift_from_the_mean_eV": -0.22}]}], "structure_in_r²SCAN": {"shape": "One Al lies 0.42 Å from a 7-fold site of Hf, with 6 O at 1.87 to 2.03 Å and 1 H at 2.20 Å. One H lies between the sites, with 1 O at 0.98 Å. Those two atoms are 2.20 Å apart.", "largest_force_eV_per_Å": 0.03, "triplet_above_the_closed_shell_at_this_structure_and_k_point_eV": 4.61, "nearest_and_most_shifted_atoms": {"columns": "atom, x, y and z (Å from the defect's middle), Bader charge (e), and initial-state shift (eV; Al 2p, Hf 4f, O 1s and Zr 3d) from its own site in the perfect crystal, or for one of the defect's own atoms from its reference", "rows": ["Al1 0.904 0.306 0.545 +2.52 -0.02", "H2 -0.904 -0.305 -0.545 +0.65 –", "O3 -0.259 -1.014 -0.338 -1.45 +1.09", "O4 -1.199 1.420 -1.113 -1.30 -0.42", "O5 1.128 -0.689 2.119 -1.41 -0.19", "O6 2.321 -0.670 -0.321 -1.40 -0.20", "O7 1.891 1.609 1.576 -1.41 -0.07", "O8 1.514 1.588 -0.869 -1.42 -0.31", "O9 -0.665 1.255 1.411 -1.41 -0.26", "O10 -2.924 -0.704 -0.451 -1.34 +0.08", "Zr11 -2.450 0.352 -2.331 +2.65 -0.23", "Hf12 -2.124 -2.384 0.356 +2.64 +0.17", "O13 -1.520 -1.369 -2.960 -1.32 +0.01", "Zr14 0.268 -2.361 -2.293 +2.67 +0.13", "O15 -1.553 -1.411 2.131 -1.31 +0.04", "Zr16 2.926 0.280 2.872 +2.67 -0.08", "Hf17 -2.050 2.646 0.273 +2.65 -0.21", "O18 -1.011 -3.583 -0.946 -1.35 +0.20"]}, "references": {"Al_Hf(-1)": "One Al lies on a 7-fold site of Hf, with 6 O at 1.89 to 2.12 Å."}, "primitive_cell_Å": ["0.0000 5.0511 0.0000", "-0.0077 0.0000 5.0781", "5.2654 0.0000 -0.0080"], "supercell_matrix": [[-2, 1, -1], [1, -2, -1], [-1, -2, 1]], "nearest_image_Å": 12.5}, "run_times": ["r²SCAN relaxation in VASP, with core levels and a triplet's single point, 2 runs (144 to 145 atoms): 996 to 1,387 s each on 16 vCPUs (AMD EPYC).", "r²SCAN relaxation of the perfect cell in VASP, with core levels (144 atoms): 748 s on 16 vCPUs (AMD EPYC).", "r²SCAN single point in VASP, and its Bader charges in critic2, 3 runs (144 to 145 atoms): 243 to 287 s each on 16 vCPUs (AMD EPYC, Intel Xeon).", "r²SCAN single points without a core hole and with each, in VASP, from a semilocal warm-up, 3 runs (144 to 145 atoms): 366 to 1,071 s each on 16 vCPUs (AMD EPYC, Intel Xeon).", "HSE06 single point without a core hole, in VASP, from a semilocal warm-up, 3 runs (144 to 145 atoms): 1,230 to 1,790 s each on 16 vCPUs (AMD EPYC).", "HSE06 single point with a core hole, in VASP, from a semilocal warm-up, 8 runs (144 to 145 atoms): 953 to 1,753 s each on 16 vCPUs (AMD EPYC, Intel Xeon).", "PBEsol single points without a core hole and with each, in VASP, from a semilocal warm-up, 3 runs (144 to 145 atoms): 247 to 681 s each on 16 vCPUs (AMD EPYC).", "PBEsol single point without a core hole, in VASP, from a semilocal warm-up (144 atoms): 122 s on 16 vCPUs (AMD EPYC)."]}